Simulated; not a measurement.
{"formula": "AgAuZn3", "space_group": "Cmcm", "property": "relaxed structure and formation energy", "method": {"name": "r²SCAN", "program": "dft", "known_error": "On alloys and other crystals with few anions or none in our tests, it missed measured formation enthalpies by 0.05 eV per atom and volumes by 1.5% on average. Its competing phases and elements may have used any of our builds. Put on one zero, their energies agreed within 0.13 meV per atom in nine of ten, but about one magnetic run in fifty ended in another state."}, "notes": ["A learned potential took the relaxation's first steps, and DFT finished it. No distortion of lower symmetry was looked for, except any that an order of spins or orbitals brings, so the crystal may be unstable against one.", "The values with spin–orbit coupling rest on a further run, with no atom moved. All the others leave it out.", "The hull is built from a list of measured and predicted phases of these elements, in the same method. Most of those were relaxed by a learned potential and then loosely by DFT, which in a few left the potential's cell as it was.", "In our tests the cohesive energies of 22 transition metals missed by 0.4 eV per atom on average, and a compound carries its elements' errors in proportion.", "The states at the Fermi level are averaged over about 0.1 eV.", "A label such as Zn1 counts that element's sites, in the structure's order.", "The formation energy is relative to fcc Ag, fcc Au and hcp Zn.", "Our list of phases has no other structure of this formula, so none was compared."], "values": {"formation_energy_eV_per_atom": -0.081, "energy_above_hull_meV_per_atom": 65, "cohesive_energy_eV_per_atom": 2.22, "band_gap_eV": 0.0, "states_at_fermi_level_per_eV_per_atom": 0.26, "unenhanced_sommerfeld_coefficient_mJ_per_K2_per_mol_of_atoms": 0.61, "density_g_per_cm3": 10.22, "volume_Å3_per_atom": 16.28, "magnetic_order": "none", "formation_energy_with_spin_orbit_eV_per_atom": -0.087, "band_gap_with_spin_orbit_eV": 0.0, "states_at_fermi_level_with_spin_orbit_per_eV_per_atom": 0.26, "dimensions_of_bonding": 3, "is_polar": false, "nearest_neighbours_Å": {"Zn–Zn": 2.43, "Au–Zn": 2.54, "Ag–Ag": 2.88}, "neighbours": {"Ag": "2 Ag at 2.88 Å, 10 Zn (4 at 2.95, 4 at 2.99 and 2 at 3.01 Å) and 2 Au at 3.01 Å", "Au": "8 Zn (2 at 2.54, 2 at 2.63 and 4 at 2.79 Å) and 2 Ag at 3.01 Å", "Zn1": "6 Zn (2 at 2.43 and 4 at 2.65 Å), 2 Au at 2.63 Å and 4 Ag at 2.95 Å [icosahedron]", "Zn2": "4 Zn (1 at 2.54, 1 at 2.62 and 2 at 2.65 Å), 3 Au (1 at 2.54 and 2 at 2.79 Å) and 3 Ag (2 at 2.99 and 1 at 3.01 Å)"}, "shortest_distances_of_other_pairs_Å": {"Au–Au": 3.99}, "lowest_mixture_of_other_formulas": [{"formula": "AuZn3", "space_group": "Pm-3n", "share_of_atoms": 0.533, "formation_energy_eV_per_atom": -0.18, "structure_is_from": "the Materials Project"}, {"formula": "AgAuZn2", "space_group": "Fm-3m", "share_of_atoms": 0.267, "formation_energy_eV_per_atom": -0.158, "structure_is_from": "the Materials Project"}, {"formula": "Ag2Zn", "space_group": "P-62m", "share_of_atoms": 0.2, "formation_energy_eV_per_atom": -0.038, "structure_is_from": "Alexandria"}], "energy_above_that_mixture_meV_per_atom": 65}, "structure": {"cell": {"a": 5.155, "b": 12.988, "c": 4.863}, "sites": [["Ag", "4c", 0, 0.4409, 0.25], ["Au", "4c", 0, 0.8208, 0.25], ["Zn", "4a", 0, 0, 0], ["Zn", "8g", 0.2459, 0.6512, 0.25]], "relaxed_in": "r²SCAN", "before_relaxation": {"source": "a calculated one from the Alexandria database", "space_group": "Cmcm", "cell": {"a": 5.185, "b": 13.287, "c": 4.941}, "sites": [["Ag", "4c", 0, 0.4426, 0.25], ["Au", "4c", 0, 0.821, 0.25], ["Zn", "4a", 0, 0, 0], ["Zn", "8g", 0.2444, 0.6507, 0.25]]}}, "notes_on_the_results": {"notes": ["No lower state came from starting with parallel spins."]}, "run_times": {"relaxation_and_ground_state": ["The learned potential PET-MAD, first guess at the structure, which DFT may not use (10 atoms): 14 s on 4 vCPUs (AMD EPYC).", "r²SCAN single point, 5 runs (10 atoms): from 12 s (200 k-points, light settings) to 31 s (576 k-points) on 4 vCPUs (Intel Xeon), summing to 1.8 min.", "r²SCAN relaxation, 2 runs (10 atoms): 13 s (216 k-points, 6 steps) and 20 s (576 k-points, 4 steps) on 16 vCPUs (Intel Xeon).", "r²SCAN single point with band energies (10 atoms, 256 k-points, bands at 220 k-points): 25 s on 16 vCPUs (Intel Xeon).", "r²SCAN single point with density of states (10 atoms, 162 k-points, 1,296-point k-mesh for the density of states): 13 s on 16 vCPUs (Intel Xeon).", "r²SCAN+SOC single point with density of states (10 atoms, 162 k-points, 1,296-point k-mesh for the density of states): 51 s on 16 vCPUs (Intel Xeon).", "Together these used 41 vCPU-minutes."]}}